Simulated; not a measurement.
{"formula": "Sc6CS2", "space_group": "P2_1/c", "property": "orbital make-up of the electronic states", "method": {"name": "r²SCAN, with Löwdin's projections of the states", "program": "our DFT code", "known_error": "In our tests on 61 crystals, our DFT code and VASP agreed within 0.05 eV on a centre and 1 point on a share nine times in ten, but another choice of orbitals often changes a share by 10 to 60% of itself, and typically moves a centre by 0.1 eV, or by 0.3 for an early metal's d and 0.7 for a metal's p."}, "notes": ["Our DFT code projects the states on free atoms' orbitals, made orthogonal by Löwdin's method, and our own script averages over energy, so counts and shares are approximate.", "A shell's centre is the mean energy of the middle 80% of its filled states, over all its element's atoms, and its marks are the means around their 10% and 90% points. Its count includes its share of the bonds, so a formally empty shell has one too.", "Energies are from the Fermi level, and states are counted down to −17 eV. A shell may have gaps between its marks, so its centre is a mean and needn't be a level. Weight in a distant band can pull a mark far out, and the centre too.", "Densities of states are of both spins, and are converged to about 5%, except beside narrow peaks and in dips. Those at the Fermi level are averaged over about 0.1 eV, so beside a steep edge they take in its tail.", "The rest of the states lies in shells that aren't named, such as most elements' outer s, or in no orbital, as between the atoms. Most metals' empty p shells aren't projected on, so their neighbours' counts and shares take in part of that weight.", "The d shell of Sc is wide enough to take in part of the neighbours' states, so its weight in the filled states and at the Fermi level can be too high."], "caution": "The crystal's structure or ground state is in some doubt; see the notes after the results.", "structure": {"cell": {"a": 5.953, "b": 6.445, "c": 10.041, "beta": 119.07}, "sites": [["Sc", "4e", 0.0717, 0.0377, 0.2406], ["Sc", "4e", 0.2185, 0.6943, 0.0728], ["Sc", "4e", 0.3659, 0.1867, 0.0554], ["C", "2a", 0, 0, 0], ["S", "4e", 0.3472, 0.1249, 0.788]], "relaxed_in": "r²SCAN", "starting_structure": "a calculated one from the Alexandria database"}, "values": {"filled_shells": {"Sc 3d": {"electrons_per_atom": 1.9, "centre_eV": -1.83, "lower_mark_eV": -6.8, "upper_mark_eV": -0.2}, "C 2p": {"electrons_per_atom": 3.5, "centre_eV": -2.77, "lower_mark_eV": -3.4, "upper_mark_eV": -1.9}, "S 3p": {"electrons_per_atom": 4.7, "centre_eV": -5.5, "lower_mark_eV": -6.2, "upper_mark_eV": -4.5}}, "states_at_the_fermi_level_per_eV_per_atom": 0.78, "mean_states_per_eV_per_atom_in_ranges_from_the_fermi_level": {"−1.5 to 0 eV": 0.71, "−0.3 to 0 eV": 0.8, "0 to 0.3 eV": 0.7, "0 to 1.5 eV": 0.79}, "shares_at_the_fermi_level_percent": {"Sc 3d": 85, "C 2p": 2, "S 3p": 1, "the rest": 11}, "states_at_the_fermi_level_per_eV_per_atom_of_its_element": {"Sc 3d": 1.0, "C 2p": 0.13, "S 3p": 0.052}}, "ground_state": {"method": "r²SCAN", "program": "our DFT code", "energy_above_hull_meV_per_atom": 85, "magnetic_order": "ferromagnetic", "kind_of_order_is_decided_in_this_method": false}, "notes_on_the_results": {"notes": ["Within 1.5 eV of the Fermi level the density of states, per eV and atom and averaged over about 0.1 eV, is highest (1.01) at +1.10 eV. Within 1.5 eV of the Fermi level it is lowest (0.24) at the lower end of that range.", "The remaining notes are on the crystal's structure and ground state.", "The magnetic order is undecided, since the lowest states are too close to rank with confidence. DFT often gives a metal weak moments that the real one lacks, so this one's may not be real."]}, "run_times": {"this_property": ["Our DFT code, r²SCAN single point with density of states, 2 runs (18 atoms, 880-point k-mesh for the density of states, spin-polarised): 1.8 min (144 k-points) and 3.4 min (486 k-points) on 16 vCPUs (AMD EPYC)."]}}